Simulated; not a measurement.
{"formula": "Cs3CaHg2Cl9", "space_group": "P-3m1", "property": "orbital make-up of the electronic states", "method": {"name": "r²SCAN+rVV10, with Löwdin's projections of the states", "program": "our DFT code", "known_error": "In our tests on 61 crystals, our DFT code and VASP agreed within 0.05 eV on a centre and 1 point on a share nine times in ten, but another choice of orbitals often changes a share by 10 to 60% of itself, and typically moves a centre by 0.1 eV, or by 0.3 for an early metal's d and 0.7 for a metal's p."}, "notes": ["Our DFT code projects the states on free atoms' orbitals, made orthogonal by Löwdin's method, and our own script averages over energy, so counts and shares are approximate.", "A shell's centre is the mean energy of the middle 80% of its filled states, over all its element's atoms, and its marks are the means around their 10% and 90% points. Its count includes its share of the bonds, so a formally empty shell has one too.", "Energies are from the valence-band top, and states are counted down to −17 eV. A shell may have gaps between its marks, so its centre is a mean and needn't be a level. Weight in a distant band can pull a mark far out, and the centre too.", "The shares of the highest filled and the lowest empty state are means over any states that are degenerate with them. Those within 0.3 eV can differ, since a flatter band nearby can outweigh that state.", "The empty d shell of Ca is projected on for the shares, and not for the counts.", "The empty d shell of Cs isn't projected on, so the other atoms' shares take in part of that weight.", "The d shell of Ca is wide enough to take in part of the neighbours' states, so its weight in the filled states can be too high.", "These states are calculated without spin–orbit coupling, which would split Cs 5p and Hg 5d.", "The remaining notes are on the crystal's structure and ground state.", "The gap of a halide in r²SCAN+rVV10 is typically 25 to 35% too narrow, by our tests."], "caution": "Some of these results are doubtful; see the notes after them.", "values": {"filled_shells": {"Cs 5p": {"electrons_per_atom": 6.0, "centre_eV": -6.34, "lower_mark_eV": -6.4, "upper_mark_eV": -6.2}, "Hg 5d": {"electrons_per_atom": 10.0, "centre_eV": -5.32, "lower_mark_eV": -5.9, "upper_mark_eV": -3.5}, "Cl 3p": {"electrons_per_atom": 5.7, "centre_eV": -1.49, "lower_mark_eV": -3.6, "upper_mark_eV": -0.7}}, "shares_within_0.3_eV_of_the_valence_band_top_percent": {"Cl 3p": 79, "Hg 5d": 17, "Ca 3d": 1, "the rest": 2}, "shares_within_0.3_eV_of_the_conduction_band_bottom_percent": {"Cl 3p": 20, "the rest": 80}, "shares_of_the_highest_filled_state_percent": {"Cl 3p": 82, "Hg 5d": 17, "the rest": 1}, "shares_of_the_lowest_empty_state_percent": {"Cl 3p": 15, "the rest": 85}}, "structure": {"cell": {"a": 7.51, "c": 9.2}, "sites": [["Cs", "1a", 0, 0, 0], ["Cs", "2d", "1/3", "2/3", 0.33], ["Ca", "1b", 0, 0, 0.5], ["Hg", "2d", "1/3", "2/3", 0.8353], ["Cl", "3e", 0.5, 0, 0], ["Cl", "6i", 0.168, 0.832, 0.6683]], "relaxed_in": "r²SCAN+rVV10", "starting_structure": "a calculated one from the Alexandria database"}, "ground_state": {"method": "r²SCAN+rVV10", "program": "our DFT code", "energy_above_hull_meV_per_atom": 11, "magnetic_order": "none"}, "notes_on_the_results": {"notes": ["The highest energy at which Cs 5p holds most of the states is −6.21 eV, and the next band begins 0.20 eV above that.", "The rest of the states lies in shells that aren't named, such as most elements' outer s, or in no orbital, as between the atoms. At the conduction-band bottom it is so large that the named shells are a poor description. Most metals' empty p shells aren't projected on, so their neighbours' counts and shares take in part of that weight."]}, "run_times": {"this_property": ["Our DFT code, r²SCAN+rVV10 single point with density of states, 2 runs (15 atoms, 48 k-points, 486-point k-mesh for the density of states): 26 to 37 s each on 16 vCPUs (Intel Xeon).", "Of these, the runs added for the analysis of the shells (methods run: r²SCAN+rVV10) used 6.9 vCPU-minutes.", "Of these, the runs added for the analysis of the band edges (methods run: r²SCAN+rVV10) used 9.9 vCPU-minutes.", "A calculation may also rest on runs that weren't added for it."]}}